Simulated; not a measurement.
{"formula": "MgZr2Zn", "space_group": "P4mm", "property": "Bader charges", "method": {"name": "r²SCAN, with Bader's analysis of the density", "program": "our DFT code", "known_error": "In our tests on over 100 crystals, our DFT code's and VASP's mean charges of an element differed by 0.01 e in the median, and by about 0.3 e at most, in perchlorates, where our DFT code's match a calculation with all the electrons."}, "notes": ["Sites are numbered by element in the order of the structure's list, and are given only where an element's atoms differ by 0.05 e or more.", "A Bader charge is not an oxidation state: in a salt it's usually smaller, and in an alloy it also counts how the atoms share the space.", "Our own script averages the atoms' charges, and gives any maximum of the density on a bond between two like atoms of a non-metal or metalloid to those atoms.", "Electrons between the atoms, as in an electride, count as an atom's unless the density has a maximum there."], "caution": "The crystal's structure or ground state is in some doubt; see the notes after the results.", "structure": {"cell": {"a": 3.139, "c": 8.33}, "sites": [["Mg", "1a", 0, 0, 0], ["Zr", "1a", 0, 0, 0.4377], ["Zr", "1b", 0.5, 0.5, 0.7115], ["Zn", "1b", 0.5, 0.5, 0.2073]], "relaxed_in": "r²SCAN", "starting_structure": "a calculated one from the Open Quantum Materials Database"}, "values": {"mean_charges_e": {"Mg": 1.19, "Zr": 0.12, "Zn": -1.44}, "charges_of_unlike_sites_e": {"Zr1": 0.62, "Zr2": -0.38}, "mean_basin_volumes_Å3": {"Mg": 9.2, "Zr": 23.6, "Zn": 25.7}}, "ground_state": {"method": "r²SCAN", "program": "our DFT code", "energy_above_hull_meV_per_atom": 56, "magnetic_order": "ferromagnetic", "kind_of_order_is_decided_in_this_method": false}, "notes_on_the_results": {"notes": ["The remaining notes are on the crystal's structure and ground state.", "The magnetic order is undecided, since the lowest states are too close to rank with confidence. DFT often gives a metal weak moments that the real one lacks, so this one's may not be real."]}, "run_times": {"this_property": ["Our DFT code, r²SCAN single point with Bader charges (4 atoms, 2,560 k-points, spin-polarised): 89 s on 4 vCPUs (Intel Xeon)."]}}